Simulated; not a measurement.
{"formula": "Rb2PuI2Cl4", "space_group": "C2/m", "property": "band gap", "method": {"name": "HSE06, without phonons or spin–orbit coupling", "program": "dft", "known_error": "We have no test on such magnets, and in our tests on four magnetic dioxides of actinides HSE06 missed the measured gap by 0.3 eV on average."}, "notes": ["Whether the gap is direct is judged in the zone of the magnetic cell, which is twice as large as the crystal's primitive cell and folds its bands.", "HSE06 with spin–orbit coupling isn't set up here for magnets.", "Spin–orbit coupling, which is left out, splits a partly filled f shell, and may change this gap markedly.", "The remaining notes are on the crystal's structure and ground state.", "A partly filled 5f shell has several states in r²SCAN, and a calculation can end in one that is up to 0.1 eV per atom above the lowest, with another gap and another ranking of the magnetic orders. An order of the 5f electrons can distort a crystal far more here than it really does: in our tests it strained a cubic one by 3.5%.", "r²SCAN puts the filled 5f levels of plutonium too high and the empty ones too low, so the real gap may be much wider than r²SCAN's, as it was by 1.5 to 2 eV in our tests of three dioxides.", "r²SCAN+rVV10 can choose the wrong magnetic order, or give one to a crystal that really has none."], "caution": "The crystal's structure or ground state is in some doubt; see the notes after the results.", "structure": {"cell": {"a": 13.279, "b": 7.448, "c": 7.7, "beta": 123.29}, "sites": [["Rb", "4i", 0.2413, 0, 0.6933], ["Pu", "2a", 0, 0, 0], ["I", "4i", 0.2668, 0, 0.1953], ["Cl", "8j", 0.0373, 0.2405, 0.273]], "relaxed_in": "r²SCAN+rVV10", "starting_structure": "a calculated one from the Alexandria database"}, "values": {"band_gap_eV": 2.02, "gap_type": "indirect", "least_direct_gap_eV": 2.06, "band_gap_with_spin_orbit_eV": null}, "ground_state": {"method": "r²SCAN+rVV10", "program": "dft", "energy_above_hull_meV_per_atom": 55, "band_gap_eV": 0.89, "band_gap_with_spin_orbit_eV": 0.81, "magnetic_order": "antiferromagnetic"}, "notes_on_the_results": {"notes": ["The remaining notes are on the crystal's structure and ground state.", "The crystal's relaxation began in space group I4/mmm with 9 atoms in the primitive cell, and didn't keep that symmetry.", "The ground state's moments on plutonium are the spins alone, without the orbital moments that spin–orbit coupling brings. The real moments on plutonium, and their order, may be quite different, or they may vanish."]}, "run_times": {"this_property": ["HSE06 single point with band energies (18 atoms, 15 k-points, bands at 5 k-points, spin-polarised): 23 min on 16 vCPUs (Intel Xeon).", "HSE06 single point with band energies (18 atoms, 15 k-points, bands at 5 k-points, spin-polarised): 15 min on 32 vCPUs (Intel Xeon).", "PBEsol+U single point, 2 runs (18 atoms, 4 k-points, spin-polarised): 26 to 38 s each on 4 vCPUs (Intel Xeon).", "PBEsol+U search for the lowest filling of the orbitals (18 atoms, 4 k-points, spin-polarised, light settings): 2.0 min on 4 vCPUs (Intel Xeon).", "Together these used 14 vCPU-hours."]}}